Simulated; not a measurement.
{"formula": "NaMnCl4", "space_group": "C2/c", "property": "band gap", "method": {"name": "HSE06, without phonons or spin–orbit coupling", "program": "dft", "known_error": "In our tests on 44 magnetic insulators of 3d metals, HSE06 missed the measured gap, mostly an edge of absorption, by 0.7 eV on average, and was usually too wide."}, "notes": ["Whether the gap is direct is judged in the zone of the magnetic cell, which is twice as large as the crystal's primitive cell and folds its bands.", "Excitations within a partly filled d shell can absorb light far below this gap.", "The remaining notes are on the crystal's structure and ground state.", "r²SCAN+U+rVV10 can choose the wrong magnetic order, or give one to a crystal that really has none."], "caution": "The crystal's structure or ground state is in some doubt; see the notes after the results.", "values": {"band_gap_eV": 2.5, "gap_type": "indirect", "least_direct_gap_eV": 2.58, "sizes_of_the_largest_moments_within_atomic_spheres_μB": {"Mn": 3.75}}, "structure": {"cell": {"a": 15.344, "b": 3.746, "c": 11.657, "beta": 122.59}, "sites": [["Na", "4e", 0, 0.2426, 0.25], ["Mn", "4c", 0.25, 0.25, 0], ["Cl", "8f", 0.0849, 0.2557, 0.955], ["Cl", "8f", 0.2033, 0.1727, 0.3323]], "relaxed_in": "r²SCAN+U+rVV10 (U = 1.7 eV on Mn)", "starting_structure": "a calculated one from the Alexandria database"}, "ground_state": {"method": "r²SCAN+U+rVV10", "program": "dft", "energy_above_hull_meV_per_atom": 7, "band_gap_eV": 1.44, "magnetic_order": "antiferromagnetic"}, "notes_on_the_results": {"notes": ["The remaining notes are on the crystal's structure and ground state.", "Learned potentials relaxed some other structures of this formula and put them higher, and DFT didn't calculate them, so one may still be lower."]}, "run_times": {"this_property": ["HSE06 single point with band energies (24 atoms, 18 k-points, bands at 6 k-points, spin-polarised): 82 s on 32 vCPUs (Intel Xeon)."]}}